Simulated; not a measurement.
{"formula": "Gd2SCl4", "space_group": "C2/c", "property": "phonon spectrum", "method": {"name": "harmonic phonons by finite displacements in r²SCAN", "program": "The DFT code for the forces and phonopy 4.13 for the interpolation, with our own scripts for the force constants and sums", "known_error": "In our tests of r²SCAN on magnetic insulators, mostly with a U, the highest optical frequency at Γ, without any longitudinal shift, was typically 1% from the measured one and at worst 35% (17 crystals), and the entropy, which lacks the spins' part, up to 22% too low (4)."}, "notes": ["The force constants are from frozen waves at 6 distinct wavevectors, on a superlattice that is at least 12 Å across.", "The LO–TO splitting is from Born charges and ε∞ found by perturbation theory with PBEsol, on the crystal as relaxed in PBEsol, so the longitudinal modes and the highest frequency are less sure than the rest.", "The optical frequencies at Γ are without the shift of the longitudinal modes.", "The sums over the modes are given whether or not the crystal survives to each temperature, and leave out anharmonicity, thermal expansion and the spins' part.", "An instability between the calculated wavevectors could be missed, as could a weak one to a uniform strain.", "The Debye temperature is that of a Debye spectrum with the same mean frequency, and can lie far from the usual one, which rests on the sound waves.", "The dispersion's lines are in the reciprocal axes of the conventional cell, and run from Γ up to the wave that doubles the primitive cell. A point with * is interpolated, which is least sure for the lowest branches, and can make a real mode imaginary. At ζ = 0 the longitudinal modes have their shift for that direction.", "Wavevectors q are in the reciprocal axes of the conventional cell.", "The remaining notes are on the crystal's structure and ground state.", "The gap of a halide in r²SCAN is typically 25 to 35% too narrow, by our tests.", "r²SCAN can choose the wrong magnetic order, or give one to a crystal that really has none."], "caution": "The crystal's structure or ground state is in some doubt; see the notes after the results.", "structure": {"cell": {"a": 15.255, "b": 6.374, "c": 6.949, "beta": 98.03}, "sites": [["Gd", "8f", 0.1076, 0.2055, 0.0777], ["S", "4e", 0, 0.9358, 0.25], ["Cl", "8f", 0.0899, 0.3992, 0.4222], ["Cl", "8f", 0.2191, 0.0809, 0.8192]], "relaxed_in": "r²SCAN", "starting_structure": "a calculated one from the Materials Project"}, "values": {"has_imaginary_modes": false, "highest_frequency_cm-1": 319, "optical_frequencies_at_gamma_cm-1": [52, 61, 71, 74, 81, 81, 93, 95, 96, 102, 116, 117, 120, 127, 137, 137, 145, 149, 154, 156, 163, 169, 173, 178, 190, 194, 206, 217, 218, 226, 228, 229, 232, 245, 259, 280, 280, 304, 305], "highest_longitudinal_frequency_at_gamma_cm-1": 319, "frequencies_at_zone_boundary_cm-1": {"q = (1, 0, 0)": [29, 41, 41, 59, 65, 71, 74, 77, 78, 82, 96, 103, 104, 105, 113, 116, 124, 127, 136, 148, 150, 152, 161, 166, 174, 182, 190, 198, 207, 209, 211, 227, 227, 228, 232, 253, 253, 260, 271, 282, 305, 316], "q = (1/2, 1/2, 0)": [40, 56, 57, 61, 68, 73, 77, 82, 88, 94, 98, 101, 104, 106, 115, 120, 122, 133, 136, 143, 145, 152, 155, 158, 167, 167, 181, 198, 210, 210, 217, 219, 225, 227, 236, 241, 247, 268, 274, 290, 306, 313], "q = (1/2, 1/2, 1/2)": [41, 52, 57, 61, 63, 67, 72, 84, 86, 95, 99, 104, 107, 108, 111, 111, 119, 123, 143, 144, 149, 151, 156, 156, 162, 174, 196, 210, 211, 212, 216, 218, 223, 223, 244, 245, 253, 255, 275, 280, 305, 308], "q = (1, 0, 1/2)": [46, 46, 61, 61, 64, 64, 76, 76, 86, 86, 102, 102, 104, 104, 116, 116, 135, 135, 140, 140, 144, 144, 152, 152, 167, 167, 202, 202, 213, 213, 214, 214, 219, 219, 246, 246, 267, 267, 283, 283, 304, 304], "q = (0, 0, 1/2)": [53, 53, 64, 64, 76, 76, 81, 81, 89, 89, 98, 98, 101, 101, 113, 113, 122, 122, 140, 140, 142, 142, 161, 161, 169, 169, 193, 193, 212, 212, 215, 215, 221, 221, 244, 244, 262, 262, 289, 289, 311, 311]}, "dispersion_cm-1": {"(ζ, 0, 0)": {"ζ = 0": [0, 0, 0, 52, 61, 73, 81, 81, 82, 93, 95, 96, 114, 116, 117, 120, 127, 137, 141, 145, 149, 154, 156, 163, 173, 176, 178, 191, 206, 216, 217, 226, 228, 229, 231, 245, 250, 259, 280, 280, 304, 312], "ζ = 1/2*": [18, 25, 40, 46, 65, 69, 75, 81, 82, 94, 95, 100, 104, 109, 116, 118, 128, 131, 138, 147, 147, 152, 162, 166, 169, 179, 189, 190, 207, 214, 214, 224, 228, 228, 232, 250, 252, 259, 274, 283, 304, 314], "ζ = 1": [29, 41, 41, 59, 65, 71, 74, 77, 78, 82, 96, 103, 104, 105, 113, 116, 124, 127, 136, 148, 150, 152, 161, 166, 174, 182, 190, 198, 207, 209, 211, 227, 227, 228, 232, 253, 253, 260, 271, 282, 305, 316]}, "(0, ζ, 0)": {"ζ = 0": [0, 0, 0, 52, 62, 71, 73, 81, 81, 95, 96, 102, 102, 116, 117, 120, 127, 137, 143, 145, 149, 154, 163, 169, 171, 176, 178, 191, 194, 206, 218, 220, 228, 229, 232, 245, 259, 269, 280, 289, 304, 305], "ζ = 1/2*": [40, 52, 53, 62, 68, 75, 79, 85, 86, 94, 95, 103, 106, 109, 112, 115, 123, 133, 135, 145, 147, 152, 154, 155, 168, 170, 180, 196, 205, 216, 216, 219, 226, 227, 234, 244, 244, 270, 274, 290, 306, 313], "ζ = 1": [29, 41, 41, 59, 65, 71, 74, 77, 78, 82, 96, 103, 104, 105, 113, 116, 124, 127, 136, 148, 150, 152, 161, 166, 174, 182, 190, 198, 207, 209, 211, 227, 227, 228, 232, 253, 253, 260, 271, 282, 305, 316]}, "(0, 0, ζ)": {"ζ = 0": [0, 0, 0, 52, 61, 73, 74, 81, 81, 93, 95, 96, 103, 116, 117, 123, 127, 137, 141, 145, 149, 154, 156, 163, 173, 176, 178, 191, 196, 206, 217, 226, 228, 229, 231, 245, 259, 280, 280, 284, 304, 316], "ζ = 1/4*": [29, 34, 52, 59, 65, 75, 79, 84, 86, 87, 92, 100, 100, 105, 120, 122, 125, 128, 139, 143, 148, 149, 157, 163, 170, 170, 186, 195, 200, 208, 216, 222, 225, 226, 236, 246, 259, 270, 286, 287, 307, 314], "ζ = 1/2": [53, 53, 64, 64, 76, 76, 81, 81, 89, 89, 98, 98, 101, 101, 113, 113, 122, 122, 140, 140, 142, 142, 161, 161, 169, 169, 193, 193, 212, 212, 215, 215, 221, 221, 244, 244, 262, 262, 289, 289, 311, 311]}}, "density_of_states": {"bin_width_cm-1": 20, "percent_of_modes": [0, 2, 6, 10, 10, 10, 6, 12, 6, 4, 10, 7, 5, 4, 3, 5]}, "mean_frequency_cm-1": 159, "mean_frequency_by_element_cm-1": {"Gd": 102, "S": 248, "Cl": 165}, "debye_temperature_of_the_mean_frequency_K": 305, "widest_gap_cm-1": 14, "branch_groups": [{"branches": 40, "range_cm-1": [0, 290], "kinetic_energy_percent": {"Cl": 59, "Gd": 30, "S": 11}}, {"branches": 2, "range_cm-1": [304, 319], "kinetic_energy_percent": {"S": 78, "Cl": 18}}], "zero_point_energy_meV_per_atom": 29.5, "vibrational_free_energy_meV_per_atom": {"50 K": 29, "100 K": 24, "200 K": 3, "298 K": -29, "600 K": -169, "1000 K": -416}, "vibrational_entropy_J_per_K_mol_atoms": {"50 K": 4.5, "100 K": 13.0, "200 K": 26.5, "298 K": 35.7, "600 K": 52.6, "1000 K": 65.2}, "isochoric_heat_capacity_J_per_K_mol_atoms": {"50 K": 8.2, "100 K": 16.4, "200 K": 22.0, "298 K": 23.5, "600 K": 24.6, "1000 K": 24.8}, "isochoric_specific_heat_at_298_K_J_per_g_K": 0.337, "mean_on_site_force_constant_N_per_m": {"Gd": 125, "S": 123, "Cl": 65}, "rms_displacement_along_one_axis_at_298_K_Å": {"Gd": 0.098, "S": 0.095, "Cl": 0.124}, "rms_displacement_along_one_axis_at_0_K_Å": {"Gd": 0.037, "S": 0.05, "Cl": 0.059}, "rms_displacement_by_axis_at_298_K_Å": {"Gd": {"a": 0.109, "b": 0.097, "c": 0.087}, "S": {"a": 0.099, "b": 0.099, "c": 0.087}, "Cl": {"a": 0.126, "b": 0.126, "c": 0.117}}}, "ground_state": {"method": "r²SCAN", "program": "dft", "energy_above_hull_meV_per_atom": 2, "magnetic_order": "antiferromagnetic", "kind_of_order_is_decided_in_this_method": false}, "notes_on_the_results": {"notes": ["The zone's boundary is listed only where a wave doubles the cell. The softest mode there has 64% of its kinetic energy on Gd and 36% on Cl. Cl moves furthest.", "The forces are those of its calculated antiferromagnetic order at 0 K.", "The remaining notes are on the crystal's structure and ground state.", "Learned potentials relaxed some other structures of this formula and put them higher, and DFT didn't calculate them, so one may still be lower.", "The magnetic order is undecided, since the lowest states are too close to rank with confidence."]}, "run_times": {"this_property": ["r²SCAN single point (14 atoms, 48 k-points, spin-polarised): 53 s on 4 vCPUs (AMD EPYC).", "r²SCAN single point, 101 runs (spin-polarised): from 14 s (14 atoms, 48 k-points) to 48 s (28 atoms, 24 k-points) on 16 vCPUs, summing to 58 min.", "PBEsol single point (14 atoms, 36 k-points, spin-polarised): 20 s on 4 vCPUs (AMD EPYC).", "PBEsol single point (14 atoms, 120 k-points, spin-polarised): 13 s on 16 vCPUs (AMD EPYC).", "PBEsol relaxation (14 atoms, 36 k-points, spin-polarised, 6 steps): 16 s on 16 vCPUs (AMD EPYC).", "PBEsol single point with band energies, 2 runs (14 atoms, 120 k-points, spin-polarised): 16 s (bands at 15 k-points) and 29 s (bands at 79 k-points) on 16 vCPUs (AMD EPYC).", "PBEsol DFPT permittivity and Born charges with their ground state (14 atoms, 50 k-points, further k-points of its own for the field's response, spin-polarised): 65 s on 16 vCPUs (Intel Xeon).", "phonopy, phonon spectrum and thermal properties from given force constants (14 atoms): 5 s on 4 vCPUs (AMD EPYC).", "phonopy, phonon density of states from given force constants (14 atoms): 3 s on 4 vCPUs (AMD EPYC).", "phonopy, phonon dispersion from given force constants (14 atoms): 2 s on 4 vCPUs (AMD EPYC).", "Together these used 16 vCPU-hours."]}}